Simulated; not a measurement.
{"formula": "Ba3ZrSn2O9", "space_group": "P-3m1", "property": "elastic stiffness", "method": {"name": "r²SCAN, from the stresses under strains of about 1% with the atoms relaxed, at 0 K", "program": "dft", "known_error": "In our tests of r²SCAN on semiconductors and insulators without moments, the bulk modulus was typically 6% from the measured one (167 crystals), and the shear modulus 4%, mostly too high (57)."}, "notes": ["The constants are the independent ones, in Voigt's notation, with x along a and y in the plane of a and b.", "The first three moduli are a polycrystal's, as Hill's means of Reuss's and Voigt's bounds, and they give the sound speeds and the Debye temperature. The hydrostatic bulk modulus is a single crystal's, in the limit of zero pressure. The minimum conductivity is Cahill's estimate of what vibrations alone would carry in the same solid fully disordered, at high temperature, and isn't the crystal's.", "An elastically stable crystal can still have unstable vibrations.", "The values leave out spin–orbit coupling.", "The remaining notes are on the crystal's structure and ground state.", "The gap in r²SCAN is typically 20 to 30% too narrow, by our tests."], "structure": {"cell": {"a": 5.875, "c": 7.197}, "sites": [["Ba", "1a", 0, 0, 0], ["Ba", "2d", "1/3", "2/3", 0.3302], ["Zr", "1b", 0, 0, 0.5], ["Sn", "2d", "1/3", "2/3", 0.8339], ["O", "3e", 0.5, 0, 0], ["O", "6i", 0.1677, 0.8323, 0.6683]], "relaxed_in": "r²SCAN", "starting_structure": "a calculated one from the Alexandria database"}, "values": {"bulk_modulus_GPa": 161, "shear_modulus_GPa": 100, "young_modulus_GPa": 249, "poisson_ratio": 0.24, "elastically_stable": true, "elastic_constants_GPa": {"C11": 294, "C12": 93.4, "C13": 94.8, "C33": 292, "C44": 102, "C14": -1.9}, "density_g_per_cm3": 6.83, "hydrostatic_bulk_modulus_GPa": 161, "bulk_modulus_bounds_GPa": [161, 161], "shear_modulus_bounds_GPa": [100, 100], "universal_anisotropy_index": 0.0, "bulk_over_shear_modulus": 1.6, "young_moduli_along_x_y_z_GPa": [248, 248, 246], "linear_compressibilities_along_x_y_z_per_TPa": [2.07, 2.07, 2.08], "longitudinal_sound_speed_km_per_s": 6.57, "transverse_sound_speed_km_per_s": 3.84, "mean_sound_speed_km_per_s": 4.25, "debye_temperature_K": 521, "minimum_lattice_thermal_conductivity_W_per_m_K": 1.3}, "ground_state": {"method": "r²SCAN", "program": "dft", "energy_above_hull_meV_per_atom": 0, "magnetic_order": "none"}, "run_times": {"this_property": ["r²SCAN relaxation in a fixed cell for the elastic constants, 4 runs (15 atoms, 100 k-points): from 11 s to 13 s (both of those: 3 steps) on 16 vCPUs (AMD EPYC), summing to 47 s."]}}